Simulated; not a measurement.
{"material": "amorphous SiO₂/largely crystalline HfO₂ with an oxide layer of 75% Sc and 25% P", "family": "dipole layers between amorphous silica and largely crystalline hafnia", "design": {"dopant": "P", "codopant": "Sc", "share": 75}, "added_cations_1e14_per_cm2": {"P": 1.81, "Sc": 5.44}, "method": "Learned potentials made this structure. NEP89 quenched the two films, and PET-MAD relaxed them, and then, with every mass set to 25 u, melted the middle of the stack at 5000 K, held it at 3200 K for 4.5 ps, cooled it to 1400 K in 9 ps and then to 100 K, and relaxed it. r²SCAN at 500 eV (PAW, Γ point, dipole correction) then relaxed it for up to 12 steps, towards 0.12 eV/Å. Atoms tagged 0 stayed where the potentials put them, and those tagged 2 moved as one body. The undoped stacks' and crystalline oxides' values were calculated beforehand in the DFT code, with the same PAW files. A threshold shift is the vacuum step of a blank, which is the same stack with a layer of HfO₂, less this stack's. In trials with P alone, no chain of bonds joined the silica to the hafnia in 3 of 16 cells. The shift of such a cell is that of two separate faces with the oxide between them, and not of a bonded gate stack.", "check_against_measurements": "This method missed its check: for six elements, differences between mean shifts were 0.32 V off, where 0.25 was allowed and predicting no change gives 0.44. That supports a large change's direction, and not its size. The other quantities are unchecked. No measured shift was compared for P. Measured with Sc alone, in other stacks: −0.05 V for a whole film of its oxide, with fixed charge taken out (Adachi et al., ECS Transactions 11(4), 157, 2007).", "limits": "There is no silicon channel, gate metal or fixed charge, and the layer was put at the interface by hand. The potentials have no explicit long-range electrostatics. PET-MAD's energies favour large dipoles more than r²SCAN's do, so it probably exaggerates differences between layers. The slab's free faces can set its gap. The melt's height is fixed by an assumed volume for each oxide, which the added thickness mostly repeats.", "note": "This is one small glass. Its step scatters from glass to glass by 0.6 to 1.2 V, depending on the layer, so only the mean of many is a prediction. A state's shares are as the DFT code divides it among the atoms, and another division would give other shares.", "zero_of_the_shifts": "The blank only adds HfO₂ to HfO₂, which should shift nothing, yet its vacuum step lies 0.26 ± 0.05 V from that of the stack with no layer, for an unknown cause. So the zero of these shifts is unsure by about that much, and those from the blank were mostly more negative than the measured ones. This layer's mean shift is negative from the blank and positive from the stack with no layer, so the calculation doesn't show which way it moves a threshold.", "threshold_shift_of_all_cells_V": {"mean": -0.219, "standard_error": 0.077, "cells": 128, "mean_from_the_stack_with_no_layer": 0.046}, "r2SCAN": {"vacuum_step_hafnia_less_silica_eV": -1.661, "slab_gap_eV": 3.36, "highest_filled_state_shares": {"O": 0.94, "Si": 0.04, "Hf": 0.0, "Sc": 0.01, "P": 0.0}, "lowest_empty_state_shares": {"O": 0.48, "Si": 0.0, "Hf": 0.5, "Sc": 0.01, "P": 0.0}, "threshold_shift_V": 1.207, "largest_force_left_eV_per_angstrom": 0.103, "dopants": {"P": {"effective_coordination_number": 3.73, "oxygen_bond_angstrom": 1.535, "share_of_its_oxygens_on_Si": 0.0, "share_of_its_oxygens_on_Hf": 0.57}, "Sc": {"effective_coordination_number": 4.95, "oxygen_bond_angstrom": 2.075, "share_of_its_oxygens_on_Si": 0.34, "share_of_its_oxygens_on_Hf": 0.59}}, "Si_O_Si_bridges": 44, "oxygens_on_one_Si": 9, "O_O_bonds": 0}, "structure_from_the_learned_potentials": {"cell_angstrom": [10.5, 10.5, 29.0], "elements": "O O Si Si Si O O O Si O O Si O O Si O Si O Si Si O O O O O Si O Si O O O O Si O Si Si O O Si O O O O Si O O O O O O Si O O Si O O O O O O Si O Si O Si Si O O O Si Si O O O O O O O Hf O O Hf O Hf O Hf Hf O Hf O Hf Hf O O Hf O O O Hf O O O O O O Hf O O Hf O O Hf O O Hf O Hf O Hf O Hf Hf Hf O Hf O Hf O O O Hf O O O O O O O O O Hf O O Hf O O O O O O O O O Sc P Sc O Sc P O Sc Sc O O Sc O", "tags": "1110001110011001101110100001111000000010001001111010111100111110101110002211112111212211122112112221222112211121111121111221221112121211221111121111111111111111111111", "positions_angstrom": [[6.642, 8.722, 12.289], [9.361, 0.202, 10.72], [2.515, 8.65, 14.284], [5.177, 0.056, 6.765], [10.236, 8.836, 7.151], [8.065, 0.122, 8.464], [5.167, 4.741, 10.569], [3.789, 1.396, 9.989], [6.488, 10.314, 12.408], [1.141, 4.42, 7.545], [4.697, 5.555, 5.585], [1.585, 3.858, 10.617], [9.741, 7.01, 15.725], [2.021, 5.082, 5.18], [1.091, 3.98, 5.978], [5.579, 6.256, 15.27], [4.254, 6.267, 14.393], [6.965, 6.523, 6.728], [8.886, 9.741, 9.535], [6.164, 4.07, 9.422], [0.926, 6.467, 9.13], [5.476, 10.496, 8.328], [8.755, 6.527, 9.14], [4.266, 1.364, 6.366], [8.49, 2.088, 6.736], [3.159, 6.142, 5.71], [2.283, 10.496, 5.395], [5.356, 1.028, 9.594], [0.081, 4.593, 10.629], [1.32, 2.393, 9.974], [7.631, 4.255, 10.07], [9.384, 10.019, 6.355], [2.674, 8.983, 5.908], [4.204, 9.258, 6.486], [2.622, 1.268, 6.378], [8.585, 3.684, 6.392], [8.774, 4.814, 7.572], [2.877, 6.382, 7.298], [2.222, 1.123, 9.565], [6.706, 0.15, 6.159], [2.934, 7.616, 5.026], [1.292, 8.655, 6.74], [9.122, 8.716, 12.518], [8.154, 0.487, 6.886], [1.854, 2.555, 5.8], [7.955, 8.586, 10.168], [2.643, 4.635, 9.603], [3.026, 5.414, 15.197], [5.955, 2.465, 9.2], [9.471, 7.399, 6.958], [5.81, 5.242, 12.001], [7.084, 4.106, 5.801], [7.021, 6.364, 11.814], [9.281, 10.314, 12.3], [5.972, 0.485, 10.987], [1.993, 8.989, 12.798], [10.009, 3.853, 5.545], [5.543, 4.683, 7.948], [2.767, 1.01, 12.633], [9.369, 6.575, 11.42], [10.078, 6.104, 10.006], [3.89, 7.824, 14.136], [1.663, 10.454, 12.165], [2.164, 1.002, 7.938], [7.968, 7.826, 11.659], [2.068, 5.464, 8.361], [0.216, 0.338, 12.837], [1.724, 10.392, 10.515], [6.627, 3.991, 12.609], [8.352, 6.4, 7.591], [6.032, 5.204, 6.475], [10.206, 9.215, 8.732], [9.416, 3.408, 22.329], [1.91, 10.269, 21.71], [5.12, 6.766, 18.288], [5.353, 9.149, 19.249], [9.372, 2.278, 16.014], [2.425, 6.873, 18.037], [3.352, 8.669, 22.159], [2.955, 8.194, 20.224], [7.611, 3.251, 18.166], [1.653, 0.388, 16.759], [9.994, 8.753, 23.974], [6.008, 3.841, 21.195], [1.94, 1.674, 23.635], [3.121, 1.633, 21.972], [4.607, 0.571, 15.285], [5.104, 5.836, 21.032], [5.767, 2.611, 17.916], [4.17, 3.451, 22.125], [8.727, 1.49, 22.124], [0.71, 0.145, 19.966], [10.331, 5.268, 20.289], [6.851, 4.825, 22.869], [6.103, 10.412, 20.995], [2.745, 10.096, 15.098], [9.807, 7.103, 22.088], [7.253, 7.816, 23.9], [5.978, 6.689, 22.948], [3.477, 1.599, 16.822], [9.921, 10.244, 21.834], [1.545, 3.625, 21.835], [2.021, 8.721, 23.789], [6.222, 1.161, 16.492], [5.425, 0.221, 13.555], [0.667, 6.995, 23.549], [1.764, 6.885, 21.85], [9.619, 1.572, 20.185], [9.445, 8.49, 17.519], [2.495, 5.185, 20.101], [1.933, 5.1, 23.858], [3.144, 3.461, 15.963], [0.586, 1.318, 18.194], [6.786, 2.015, 21.494], [9.128, 1.863, 18.038], [8.54, 10.437, 18.002], [8.76, 5.313, 22.09], [10.4, 4.635, 15.599], [1.237, 3.587, 19.607], [10.178, 3.643, 18.332], [1.185, 6.998, 19.753], [3.064, 5.246, 22.15], [0.552, 3.457, 23.529], [0.083, 8.77, 19.415], [8.423, 8.612, 22.495], [9.936, 1.492, 23.817], [6.49, 10.017, 17.708], [7.774, 4.549, 20.401], [2.285, 9.98, 18.368], [7.42, 10.406, 22.493], [6.259, 7.427, 19.971], [9.957, 5.283, 23.87], [4.14, 2.528, 14.48], [5.437, 8.461, 21.712], [7.489, 6.907, 21.55], [0.147, 9.608, 16.526], [3.982, 6.836, 23.21], [4.348, 0.093, 22.397], [4.95, 3.594, 19.488], [7.55, 9.108, 20.379], [8.853, 5.086, 18.759], [2.157, 1.795, 20.19], [10.369, 6.588, 18.089], [0.728, 10.342, 23.423], [7.72, 6.775, 18.724], [8.584, 5.493, 14.006], [4.797, 4.108, 16.967], [2.353, 3.723, 12.015], [7.916, 0.515, 12.844], [6.042, 1.0, 19.169], [1.633, 7.764, 15.267], [4.527, 5.596, 12.936], [4.815, 9.469, 16.684], [3.669, 8.538, 18.258], [9.119, 5.659, 15.368], [8.428, 4.6, 11.96], [9.921, 3.106, 13.64], [3.827, 2.553, 12.472], [10.315, 3.017, 15.055], [2.257, 4.073, 17.819], [1.302, 6.307, 16.4], [3.885, 5.17, 18.577], [1.247, 2.522, 15.443], [7.499, 8.457, 16.795], [6.56, 6.661, 16.823], [8.166, 5.29, 16.544]]}, "structure_after_r2SCAN": {"cell_angstrom": [10.5, 10.5, 29.0], "elements": "O O Si Si Si O O O Si O O Si O O Si O Si O Si Si O O O O O Si O Si O O O O Si O Si Si O O Si O O O O Si O O O O O O Si O O Si O O O O O O Si O Si O Si Si O O O Si Si O O O O O O O Hf O O Hf O Hf O Hf Hf O Hf O Hf Hf O O Hf O O O Hf O O O O O O Hf O O Hf O O Hf O O Hf O Hf O Hf O Hf Hf Hf O Hf O Hf O O O Hf O O O O O O O O O Hf O O Hf O O O O O O O O O Sc P Sc O Sc P O Sc Sc O O Sc O", "tags": "1110001110011001101110100001111000000010001001111010111100111110101110002211112111212211122112112221222112211121111121111221221112121211221111121111111111111111111111", "positions_angstrom": [[6.748, 8.8, 12.362], [9.426, 0.303, 10.663], [2.619, 8.969, 14.183], [5.177, 0.056, 6.765], [10.236, 8.836, 7.151], [8.065, 0.122, 8.464], [5.172, 4.594, 10.622], [3.85, 1.528, 9.93], [6.568, 10.396, 12.36], [1.141, 4.42, 7.545], [4.697, 5.555, 5.585], [1.539, 3.954, 10.609], [9.829, 7.445, 15.469], [2.021, 5.082, 5.18], [1.091, 3.98, 5.978], [5.636, 6.574, 15.084], [4.325, 6.6, 14.186], [6.965, 6.523, 6.728], [8.922, 9.795, 9.529], [6.194, 4.053, 9.403], [0.924, 6.499, 9.092], [5.476, 10.496, 8.328], [8.722, 6.554, 9.141], [4.266, 1.364, 6.366], [8.49, 2.088, 6.736], [3.159, 6.142, 5.71], [2.283, 10.496, 5.395], [5.405, 1.057, 9.556], [0.036, 4.654, 10.568], [1.364, 2.475, 9.977], [7.634, 4.297, 10.074], [9.384, 10.019, 6.355], [2.674, 8.983, 5.908], [4.204, 9.258, 6.486], [2.622, 1.268, 6.378], [8.585, 3.684, 6.392], [8.774, 4.814, 7.572], [2.877, 6.382, 7.298], [2.271, 1.219, 9.535], [6.706, 0.15, 6.159], [2.934, 7.616, 5.026], [1.292, 8.655, 6.74], [9.23, 8.844, 12.474], [8.154, 0.487, 6.886], [1.854, 2.555, 5.8], [7.989, 8.665, 10.181], [2.652, 4.686, 9.618], [3.064, 5.799, 14.962], [6.062, 2.454, 9.126], [9.471, 7.399, 6.958], [5.88, 5.354, 11.935], [7.084, 4.106, 5.801], [7.036, 6.485, 11.645], [9.36, 10.442, 12.248], [6.034, 0.484, 10.92], [2.009, 9.208, 12.723], [10.009, 3.853, 5.545], [5.543, 4.683, 7.948], [2.838, 1.231, 12.488], [9.436, 6.692, 11.394], [10.076, 6.178, 9.966], [3.99, 8.161, 13.948], [1.71, 10.668, 12.088], [2.164, 1.002, 7.938], [8.05, 7.912, 11.654], [2.068, 5.464, 8.361], [0.266, 0.569, 12.771], [1.767, 10.489, 10.459], [6.7, 4.178, 12.667], [8.352, 6.4, 7.591], [6.032, 5.204, 6.475], [10.206, 9.215, 8.732], [9.515, 3.938, 22.059], [2.009, 10.799, 21.44], [5.233, 7.234, 18.031], [5.46, 9.637, 18.983], [9.388, 2.73, 15.775], [2.537, 7.339, 17.824], [3.452, 9.199, 21.889], [3.057, 8.726, 19.968], [7.688, 3.75, 17.919], [1.675, 0.82, 16.48], [10.094, 9.282, 23.704], [6.106, 4.368, 20.938], [2.04, 2.204, 23.365], [3.221, 2.162, 21.702], [4.645, 0.989, 15.066], [5.21, 6.37, 20.796], [5.86, 3.116, 17.66], [4.269, 3.981, 21.855], [8.827, 2.02, 21.855], [0.824, 0.642, 19.681], [10.42, 5.786, 20.043], [6.951, 5.355, 22.6], [6.204, 10.923, 20.729], [2.826, 10.452, 14.915], [9.906, 7.632, 21.818], [7.353, 8.346, 23.63], [6.077, 7.219, 22.679], [3.446, 2.023, 16.555], [10.02, 10.774, 21.564], [1.645, 4.154, 21.566], [2.121, 9.25, 23.519], [6.252, 1.652, 16.244], [5.495, 0.392, 13.45], [0.766, 7.525, 23.279], [1.863, 7.414, 21.58], [9.734, 2.103, 19.932], [9.502, 8.965, 17.271], [2.604, 5.672, 19.826], [2.033, 5.63, 23.588], [3.164, 3.845, 15.66], [0.65, 1.8, 17.913], [6.897, 2.551, 21.204], [9.199, 2.356, 17.816], [8.612, 10.928, 17.792], [8.86, 5.842, 21.82], [10.41, 5.052, 15.314], [1.31, 4.104, 19.348], [10.239, 4.142, 18.09], [1.284, 7.509, 19.5], [3.164, 5.775, 21.88], [0.652, 3.987, 23.26], [0.183, 9.266, 19.165], [8.522, 9.142, 22.225], [10.036, 2.022, 23.547], [6.579, 10.529, 17.445], [7.845, 5.113, 20.126], [2.331, 10.444, 18.097], [7.52, 10.936, 22.223], [6.358, 7.927, 19.708], [10.056, 5.813, 23.6], [4.198, 2.887, 14.215], [5.537, 8.99, 21.442], [7.591, 7.446, 21.288], [0.156, 10.08, 16.244], [4.082, 7.366, 22.94], [4.448, 0.623, 22.127], [5.068, 4.154, 19.214], [7.65, 9.632, 20.128], [8.937, 5.613, 18.495], [2.263, 2.325, 19.912], [10.474, 7.067, 17.85], [0.828, 10.872, 23.153], [7.855, 7.356, 18.445], [8.54, 5.943, 13.821], [4.789, 4.494, 16.689], [2.274, 3.911, 12.025], [7.983, 0.632, 12.778], [6.094, 1.507, 18.908], [1.788, 8.159, 15.261], [4.579, 5.851, 12.769], [4.911, 9.9, 16.458], [3.757, 9.02, 17.997], [9.161, 6.125, 15.137], [8.488, 4.694, 11.95], [9.842, 3.519, 13.388], [3.855, 2.823, 12.211], [10.304, 3.456, 14.795], [2.25, 4.619, 17.491], [1.383, 6.632, 16.252], [3.947, 5.652, 18.241], [1.244, 2.958, 15.104], [7.584, 8.995, 16.49], [6.643, 7.225, 16.538], [8.231, 5.793, 16.343]]}, "run_times": ["melt and quench of 2 cells with the learned potential PET-MAD, 64 runs (166 atoms): 2,189 to 5,757 s each on 4 vCPUs (AMD EPYC, Intel Xeon).", "r²SCAN relaxation, 128 runs (166 atoms): 149 to 872 s each on 16 vCPUs (AMD EPYC, Intel Xeon).", "HSE06 single point, 4 runs (166 atoms): 520 to 951 s each on 16 vCPUs (AMD EPYC, Intel Xeon)."]}